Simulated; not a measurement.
{"material": "monolayer HfSe₂ on Au(111)", "family": "contacts to monolayer semiconductors", "design": {"channel": "HfSe2", "contact": "Au", "face": null}, "system": "monolayer HfSe₂ on Au(111)", "channel": "HfSe₂", "contact": "Au", "contact_structure": "fcc", "contact_face": "(111)", "method": "One unstrained sheet on a slab of the contact, relaxed in r²SCAN+rVV10 by our DFT code, with 0.1 eV of Gaussian smearing, from a structure that the learned potential PET-MAD had chosen and relaxed. The free sheet's HSE06 band edges, with spin–orbit shifts from r²SCAN in VASP, are placed by the electrostatic potential at the sheet's innermost atoms. The values are the cells' weighted mean.", "check_against_measurements": {"summary": "Against published spectra of 18 monolayers on clean conductors (such as those of Bruix et al.), hole barriers were 0.20 eV off (root mean square, and 0.64 at worst), and the change from one channel to another 0.13 eV off, while three monolayer transistors' electron barriers (Xing et al. and Liu et al.) were 0.16 to 0.63 eV under the calculated ones. The change from one contact to another is much less sure: in those spectra it was 0.23 eV off, no better than predicting no change (0.20), and in devices, mostly of thicker flakes that were calculated as one sheet, it was 0.34 eV off against 0.42, a gain that rests on one laboratory's series, with only 5 of 14 large calculated changes measured at half their size or more. One more measured contact gave no result, as its relaxation didn't settle. A later comparison, with one spectrum each of MoSSe, WSSe, PtTe₂, phosphorene, arsenene and PbI₂ (such as that of Sakano et al.), was worse: their hole barriers were 0.38 eV off (0.73 for phosphorene), and a change of channel 0.41 eV, against 0.73 for predicting none. Beyond those, only the dichalcogenides of Mo and W, PtSe₂, InSe and GaSe were compared. The other properties, the metallic compounds and most of the other contacts weren't.", "properties": {"electron barrier": {"bar": "missed, with an error of 0.23 eV in a change of contact in spectra, against 0.20 for predicting no change, though it met the bar in devices and, over all the spectra, for a change of channel", "least_change_taken_as_resolved": "0.45 eV"}, "hole barrier": {"bar": "missed, with an error of 0.23 eV in a change of contact in spectra, against 0.20 for predicting no change, though it met the bar in devices and, over all the spectra, for a change of channel", "least_change_taken_as_resolved": "0.45 eV"}}, "failed": {"a barrier's change between two contacts, against spectra": "an error in a change of 0.23 eV, against a bar of 0.40 and 0.20 for predicting no change, though it beat that against devices"}}, "limits": "This is an ideal, clean and static contact to an undoped sheet, unlike a metal that is evaporated straight onto one. The free sheet's edges are moved rigidly, which leaves out the contact's screening of the gap and the mixing of their states. Barriers read from transistors can be far lower. Only pure Fe, Co and Ni have spin, and no charge density wave is looked for, though a contact's free top layer can relax into one. The sheet can shift one thin slab's work function by up to about 0.3 eV.", "definitions": "The electron barrier is the sheet's conduction edge less the Fermi level, and the hole barrier the Fermi level less its valence edge. The spacing is between the two facing planes of atoms. The work of separation parts the two without letting either relax.", "free_sheet": {"structure": "1T", "lattice_A": [3.754, 3.754], "ionisation_energy_eV": 5.908, "electron_affinity_eV": 4.772}, "values": {"electron_barrier_eV": 0.256, "hole_barrier_eV": 0.88, "work_function_of_slab_underside_eV": 5.322, "vacuum_level_change_on_adding_sheet_eV": -0.376, "rigid_work_of_separation_J_per_m2": 0.556, "spacing_between_outer_planes_A": 2.885}, "cells": [{"contact_thickness": "4 planes", "contact_strains": [-0.0109, -0.0109], "area_A2": 85.45, "weight": 0.5, "values": {"electron_barrier_eV": 0.238, "hole_barrier_eV": 0.898, "work_function_of_slab_underside_eV": 5.322, "vacuum_level_change_on_adding_sheet_eV": -0.383, "rigid_work_of_separation_J_per_m2": 0.541, "spacing_between_outer_planes_A": 2.9}, "largest_force_eV_per_A": 0.008, "structure_from_learned_potential": {"cell_A": [[-1.877, 9.754, 0.0], [-7.509, -6.503, 0.0], [0.0, 0.0, 27.56]], "symbols": ["Hf", "Se", "Se", "Hf", "Se", "Se", "Hf", "Se", "Se", "Hf", "Se", "Se", "Hf", "Se", "Se", "Hf", "Se", "Se", "Hf", "Se", "Se", "Au", "Au", "Au", "Au", "Au", "Au", "Au", "Au", "Au", "Au", "Au", "Au", "Au", "Au", "Au", "Au", "Au", "Au", "Au", "Au", "Au", "Au", "Au", "Au", "Au", "Au", "Au", "Au", "Au", "Au", "Au", "Au", "Au", "Au", "Au", "Au", "Au", "Au", "Au", "Au", "Au", "Au", "Au", "Au", "Au", "Au", "Au", "Au"], "positions_A": [[-7.489, 4.89, 19.013], [-7.503, 7.058, 20.56], [-5.62, 5.995, 17.426], [-9.378, 8.136, 19.007], [-9.379, 10.313, 20.539], [-7.495, 9.206, 17.427], [-5.624, 8.145, 19.031], [-5.613, 10.323, 20.547], [-3.766, 9.222, 17.419], [-7.498, 11.388, 18.999], [-7.489, 13.558, 20.543], [-5.624, 12.475, 17.418], [-1.871, 8.143, 18.993], [-1.868, 10.312, 20.536], [0.018, 9.23, 17.426], [-3.741, 11.395, 18.986], [-3.747, 13.559, 20.538], [-1.841, 12.477, 17.419], [-5.62, 14.645, 18.992], [-5.612, 16.81, 20.547], [-3.74, 15.728, 17.419], [0.007, 0.014, 14.406], [-0.934, 4.901, 14.421], [-1.87, 2.185, 14.403], [-2.794, -0.538, 14.457], [-3.758, -3.247, 14.483], [-2.812, 7.047, 14.421], [-3.757, 4.342, 14.406], [-4.674, 1.636, 14.42], [-5.613, -1.064, 14.482], [-6.576, -3.766, 14.458], [-6.574, 3.804, 14.423], [-7.496, 1.099, 14.408], [-7.822, 2.71, 11.964], [-6.883, -2.168, 11.964], [-0.313, 1.626, 11.964], [-1.252, -1.084, 11.964], [-4.067, 5.961, 11.964], [-1.252, 6.503, 11.964], [-2.19, 3.793, 11.964], [-3.129, 1.084, 11.964], [-4.067, -1.626, 11.964], [-5.006, -4.335, 11.964], [-5.006, 3.252, 11.964], [-5.945, 0.542, 11.964], [-6.257, 2.168, 9.503], [-5.319, -2.71, 9.503], [-8.135, 4.335, 9.503], [-9.073, 1.626, 9.503], [-2.503, 5.419, 9.503], [-7.196, -0.542, 9.503], [-8.135, -3.252, 9.503], [-1.564, 0.542, 9.503], [-4.38, 7.587, 9.503], [-5.319, 4.877, 9.503], [-3.442, 2.71, 9.503], [-4.38, 0.0, 9.503], [-4.693, 1.626, 7.0], [-5.632, 6.503, 7.0], [-6.57, 3.793, 7.0], [-7.509, 1.084, 7.0], [-0.939, 4.877, 7.0], [-5.632, -1.084, 7.0], [-6.57, -3.793, 7.0], [-1.877, 9.754, 7.0], [-2.816, 7.045, 7.0], [-3.754, 4.335, 7.0], [-1.877, 2.168, 7.0], [-2.816, -0.542, 7.0]]}, "structure_after_dft": {"cell_A": [[-1.877, 9.754, 0.0], [-7.509, -6.503, 0.0], [0.0, 0.0, 27.56]], "symbols": ["Hf", "Se", "Se", "Hf", "Se", "Se", "Hf", "Se", "Se", "Hf", "Se", "Se", "Hf", "Se", "Se", "Hf", "Se", "Se", "Hf", "Se", "Se", "Au", "Au", "Au", "Au", "Au", "Au", "Au", "Au", "Au", "Au", "Au", "Au", "Au", "Au", "Au", "Au", "Au", "Au", "Au", "Au", "Au", "Au", "Au", "Au", "Au", "Au", "Au", "Au", "Au", "Au", "Au", "Au", "Au", "Au", "Au", "Au", "Au", "Au", "Au", "Au", "Au", "Au", "Au", "Au", "Au", "Au", "Au", "Au"], "positions_A": [[-7.49, 4.892, 18.879], [-7.501, 7.057, 20.43], [-5.62, 5.994, 17.299], [-9.374, 8.14, 18.874], [-9.375, 10.314, 20.412], [-7.493, 9.208, 17.299], [-5.619, 8.146, 18.896], [-5.615, 10.322, 20.419], [-3.761, 9.226, 17.294], [-7.496, 11.393, 18.865], [-7.489, 13.559, 20.415], [-5.623, 12.477, 17.289], [-1.865, 8.145, 18.861], [-1.868, 10.309, 20.41], [0.02, 9.231, 17.294], [-3.74, 11.397, 18.854], [-3.744, 13.559, 20.412], [-1.843, 12.479, 17.293], [-5.617, 14.647, 18.86], [-5.609, 16.81, 20.419], [-3.741, 15.729, 17.291], [0.0, 0.001, 14.363], [-0.941, 4.882, 14.384], [-1.878, 2.169, 14.37], [-2.806, -0.546, 14.418], [-3.759, -3.26, 14.442], [-2.816, 7.038, 14.38], [-3.757, 4.332, 14.377], [-4.686, 1.627, 14.384], [-5.626, -1.076, 14.44], [-6.581, -3.787, 14.419], [-6.575, 3.791, 14.383], [-7.506, 1.085, 14.367], [-7.822, 2.71, 11.973], [-6.883, -2.168, 11.973], [-0.313, 1.626, 11.973], [-1.252, -1.084, 11.973], [-4.067, 5.961, 11.973], [-1.252, 6.503, 11.973], [-2.19, 3.793, 11.973], [-3.129, 1.084, 11.973], [-4.067, -1.626, 11.973], [-5.006, -4.335, 11.973], [-5.006, 3.252, 11.973], [-5.945, 0.542, 11.973], [-6.257, 2.168, 9.589], [-5.319, -2.71, 9.589], [-8.135, 4.335, 9.589], [-9.073, 1.626, 9.589], [-2.503, 5.419, 9.589], [-7.196, -0.542, 9.589], [-8.135, -3.252, 9.589], [-1.564, 0.542, 9.589], [-4.38, 7.587, 9.589], [-5.319, 4.877, 9.589], [-3.442, 2.71, 9.589], [-4.38, 0.0, 9.589], [-4.693, 1.626, 7.159], [-5.632, 6.503, 7.159], [-6.57, 3.793, 7.159], [-7.509, 1.084, 7.159], [-0.939, 4.877, 7.159], [-5.632, -1.084, 7.159], [-6.57, -3.793, 7.159], [-1.877, 9.754, 7.159], [-2.816, 7.045, 7.159], [-3.754, 4.335, 7.159], [-1.877, 2.168, 7.159], [-2.816, -0.542, 7.159]]}}, {"contact_thickness": "5 planes", "contact_strains": [-0.0109, -0.0109], "area_A2": 85.45, "weight": 0.5, "values": {"electron_barrier_eV": 0.275, "hole_barrier_eV": 0.861, "work_function_of_slab_underside_eV": 5.323, "vacuum_level_change_on_adding_sheet_eV": -0.368, "rigid_work_of_separation_J_per_m2": 0.571, "spacing_between_outer_planes_A": 2.87}, "largest_force_eV_per_A": 0.011, "structure_from_learned_potential": {"cell_A": [[-1.877, 9.754, 0.0], [-7.509, -6.503, 0.0], [0.0, 0.0, 30.023]], "symbols": ["Hf", "Se", "Se", "Hf", "Se", "Se", "Hf", "Se", "Se", "Hf", "Se", "Se", "Hf", "Se", "Se", "Hf", "Se", "Se", "Hf", "Se", "Se", "Au", "Au", "Au", "Au", "Au", "Au", "Au", "Au", "Au", "Au", "Au", "Au", "Au", "Au", "Au", "Au", "Au", "Au", "Au", "Au", "Au", "Au", "Au", "Au", "Au", "Au", "Au", "Au", "Au", "Au", "Au", "Au", "Au", "Au", "Au", "Au", "Au", "Au", "Au", "Au", "Au", "Au", "Au", "Au", "Au", "Au", "Au", "Au", "Au", "Au", "Au", "Au", "Au", "Au", "Au", "Au", "Au", "Au", "Au", "Au"], "positions_A": [[-7.488, 4.889, 21.476], [-7.505, 7.057, 23.023], [-5.621, 5.996, 19.89], [-9.38, 8.135, 21.469], [-9.381, 10.313, 22.999], [-7.495, 9.205, 19.89], [-5.625, 8.145, 21.497], [-5.613, 10.325, 23.009], [-3.769, 9.22, 19.88], [-7.499, 11.387, 21.46], [-7.488, 13.556, 23.004], [-5.626, 12.474, 19.878], [-1.872, 8.143, 21.452], [-1.869, 10.311, 22.996], [0.017, 9.23, 19.887], [-3.741, 11.395, 21.444], [-3.748, 13.557, 22.998], [-1.84, 12.476, 19.88], [-5.62, 14.644, 21.452], [-5.611, 16.809, 23.008], [-3.741, 15.727, 19.879], [0.007, 0.013, 16.863], [-0.934, 4.9, 16.878], [-1.87, 2.183, 16.86], [-2.793, -0.541, 16.916], [-3.76, -3.248, 16.944], [-2.813, 7.045, 16.879], [-3.758, 4.341, 16.863], [-4.673, 1.634, 16.878], [-5.612, -1.065, 16.943], [-6.578, -3.767, 16.918], [-6.576, 3.803, 16.881], [-7.495, 1.098, 16.866], [-7.822, 2.71, 14.42], [-6.883, -2.168, 14.42], [-0.313, 1.626, 14.42], [-1.252, -1.084, 14.42], [-4.067, 5.961, 14.42], [-1.252, 6.503, 14.42], [-2.19, 3.793, 14.42], [-3.129, 1.084, 14.42], [-4.067, -1.626, 14.42], [-5.006, -4.335, 14.42], [-5.006, 3.252, 14.42], [-5.945, 0.542, 14.42], [-6.257, 2.168, 11.969], [-5.319, -2.71, 11.969], [-8.135, 4.335, 11.969], [-9.073, 1.626, 11.969], [-2.503, 5.419, 11.969], [-7.196, -0.542, 11.969], [-8.135, -3.252, 11.969], [-1.564, 0.542, 11.969], [-4.38, 7.587, 11.969], [-5.319, 4.877, 11.969], [-3.442, 2.71, 11.969], [-4.38, 0.0, 11.969], [-4.693, 1.626, 9.508], [-5.632, 6.503, 9.508], [-6.57, 3.793, 9.508], [-7.509, 1.084, 9.508], [-0.939, 4.877, 9.508], [-5.632, -1.084, 9.508], [-6.57, -3.793, 9.508], [-1.877, 9.754, 9.508], [-2.816, 7.045, 9.508], [-3.754, 4.335, 9.508], [-1.877, 2.168, 9.508], [-2.816, -0.542, 9.508], [-3.129, 1.084, 7.0], [-4.067, 5.961, 7.0], [-5.006, 3.252, 7.0], [-5.945, 0.542, 7.0], [-6.883, -2.168, 7.0], [-4.067, -1.626, 7.0], [-6.883, 5.419, 7.0], [-7.822, 2.71, 7.0], [-1.252, 6.503, 7.0], [-2.19, 3.793, 7.0], [-0.313, 1.626, 7.0], [-1.252, -1.084, 7.0]]}, "structure_after_dft": {"cell_A": [[-1.877, 9.754, 0.0], [-7.509, -6.503, 0.0], [0.0, 0.0, 30.023]], "symbols": ["Hf", "Se", "Se", "Hf", "Se", "Se", "Hf", "Se", "Se", "Hf", "Se", "Se", "Hf", "Se", "Se", "Hf", "Se", "Se", "Hf", "Se", "Se", "Au", "Au", "Au", "Au", "Au", "Au", "Au", "Au", "Au", "Au", "Au", "Au", "Au", "Au", "Au", "Au", "Au", "Au", "Au", "Au", "Au", "Au", "Au", "Au", "Au", "Au", "Au", "Au", "Au", "Au", "Au", "Au", "Au", "Au", "Au", "Au", "Au", "Au", "Au", "Au", "Au", "Au", "Au", "Au", "Au", "Au", "Au", "Au", "Au", "Au", "Au", "Au", "Au", "Au", "Au", "Au", "Au", "Au", "Au", "Au"], "positions_A": [[-7.491, 4.892, 21.285], [-7.502, 7.057, 22.838], [-5.62, 5.995, 19.705], [-9.373, 8.14, 21.28], [-9.376, 10.314, 22.816], [-7.494, 9.206, 19.704], [-5.62, 8.145, 21.303], [-5.615, 10.323, 22.825], [-3.764, 9.226, 19.698], [-7.496, 11.393, 21.27], [-7.49, 13.559, 22.82], [-5.624, 12.476, 19.692], [-1.866, 8.145, 21.265], [-1.869, 10.309, 22.814], [0.02, 9.231, 19.697], [-3.741, 11.396, 21.259], [-3.745, 13.558, 22.816], [-1.842, 12.479, 19.697], [-5.617, 14.647, 21.265], [-5.609, 16.81, 22.824], [-3.742, 15.728, 19.694], [0.001, 0.002, 16.797], [-0.944, 4.881, 16.82], [-1.878, 2.17, 16.806], [-2.805, -0.544, 16.851], [-3.758, -3.26, 16.872], [-2.817, 7.04, 16.815], [-3.757, 4.331, 16.813], [-4.687, 1.626, 16.819], [-5.628, -1.077, 16.87], [-6.58, -3.788, 16.852], [-6.574, 3.788, 16.817], [-7.508, 1.084, 16.801], [-7.822, 2.71, 14.409], [-6.883, -2.168, 14.409], [-0.313, 1.626, 14.409], [-1.252, -1.084, 14.409], [-4.067, 5.961, 14.409], [-1.252, 6.503, 14.409], [-2.19, 3.793, 14.409], [-3.129, 1.084, 14.409], [-4.067, -1.626, 14.409], [-5.006, -4.335, 14.409], [-5.006, 3.252, 14.409], [-5.945, 0.542, 14.409], [-6.257, 2.168, 12.025], [-5.319, -2.71, 12.025], [-8.135, 4.335, 12.025], [-9.073, 1.626, 12.025], [-2.503, 5.419, 12.025], [-7.196, -0.542, 12.025], [-8.135, -3.252, 12.025], [-1.564, 0.542, 12.025], [-4.38, 7.587, 12.025], [-5.319, 4.877, 12.025], [-3.442, 2.71, 12.025], [-4.38, 0.0, 12.025], [-4.693, 1.626, 9.636], [-5.632, 6.503, 9.636], [-6.57, 3.793, 9.636], [-7.509, 1.084, 9.636], [-0.939, 4.877, 9.636], [-5.632, -1.084, 9.636], [-6.57, -3.793, 9.636], [-1.877, 9.754, 9.636], [-2.816, 7.045, 9.636], [-3.754, 4.335, 9.636], [-1.877, 2.168, 9.636], [-2.816, -0.542, 9.636], [-3.129, 1.084, 7.204], [-4.067, 5.961, 7.204], [-5.006, 3.252, 7.204], [-5.945, 0.542, 7.204], [-6.883, -2.168, 7.204], [-4.067, -1.626, 7.204], [-6.883, 5.419, 7.204], [-7.822, 2.71, 7.204], [-1.252, 6.503, 7.204], [-2.19, 3.793, 7.204], [-0.313, 1.626, 7.204], [-1.252, -1.084, 7.204]]}}], "notes_on_the_results": {"notes": ["in the slab's own method the sheet's conduction edge lies at +0.09 eV from the Fermi level, so with 0.1 eV of smearing electrons enter that band and hold the Fermi level there; the electron barrier uses HSE06's edge with its spin–orbit shift, which lies at +0.17 eV from that one"]}, "run_times": ["starting structure from the learned potential PET-MAD, 2 runs (69 to 81 atoms): 32 to 36 s each on 16 vCPUs (AMD EPYC).", "r²SCAN+rVV10 relaxation in our DFT code, 2 runs (69 to 81 atoms): 750 to 853 s each on 16 vCPUs (AMD EPYC, Intel Xeon).", "r²SCAN+rVV10 single point in our DFT code, 2 runs (69 to 81 atoms): 186 to 282 s each on 60 vCPUs (AMD EPYC, Intel Xeon).", "r²SCAN+rVV10 single points on the whole and its two parts in our DFT code, 2 runs (69 to 81 atoms): 176 to 285 s each on 16 vCPUs (AMD EPYC, Intel Xeon)."]}